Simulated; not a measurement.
{"molecule": "AlH2(tBu)", "what": "The cross section and rate for the ionisation of (tert-butyl)dihydridoaluminium by electrons, with its polarisability, in the gas", "formula": "C4H11Al", "ligands": {"tBu": "tert-butyl"}, "about": "Each species is calculated as one molecule in vacuum, in its lowest form found. Molecules are chosen to fill series, and some have never been made.", "series": ["The ions of MH2(tBu), in the gas", "The ions of Al(tBu)X2, in the gas", "The ions of AlH2X, in the gas", "The ions of AlHₙ(tBu), in the gas", "The ions of AlH₃₋ₙ(tBu)ₙ, in the gas"], "method": {"structure": "The lowest form found of the neutral, a singlet, from starts that the learned potential OrbMol-v2 proposed. It was relaxed in ωB97X-D3(BJ), in PySCF.", "cross_section": "The binary-encounter-Bethe (BEB) model of Kim and Rudd (Phys. Rev. A 50, 3954), a formula with no fitted constant, on the binding and kinetic energies of Hartree–Fock orbitals from PySCF 2.15.1. Those are in def2-TZVP. The level with the largest share (98%) of the orbital that ωB97X-D3(BJ)'s ion lacks is moved to ωB97M-V's vertical ionisation energy, as is any that lies above that, and the others keep Hartree–Fock's energies, which are often too deep. The rates depend strongly on those levels, so they're rougher than the peak. It's the total over all the ions that a collision gives, but leaves out excitation followed by autoionisation. Orbitals of like energies are listed together. Atoms beyond Ne have that basis uncontracted, and SBKJC core potentials, after Huo and Kim (Chem. Phys. Lett. 319, 576). Ionisation from those cores is left out.", "on_G₀W₀'s_levels": "The same sum, on ωB97X-D3(BJ)'s orbitals in that basis, with their binding energies from PySCF's G₀W₀ (density-fitted, by analytic continuation), and with no level moved. Each estimates a band of the photoelectron spectrum, without spin–orbit coupling, though beyond about 20 eV a real band often breaks up into satellites. Levels that DFT puts deeper than 40 eV only keep DFT's energies, and are marked so. A level's make-up is Löwdin's, in the free atoms' orbitals.", "dipole_and_polarisability": "ωB97M-V without its VV10 term, in PySCF, with all electrons in x2c-TZVPPall and diffuse functions. The polarisability is the electronic part alone, from the dipole in small static fields."}, "checks_against_measurements": ["On 13 measured peak cross sections of main-group molecules (etchants, CO2 and halides of Si, Ga, Ge and Sn), BEB on Hartree–Fock's levels is off by a mean of 1.54 Å² (20.6%), and it misses the limits that were set beforehand (20% in values, 50% in their differences, and 85% of those with the right sign). Its mean signed error is -9.8%, and its largest is 3.71 Å². Its differences between related molecules are 38% off, and 10 of the 11 that are clearly not zero have the right sign. On those 13, BEB on G₀W₀'s levels is off by 22.7%, and misses the limits too. On 7 more (alcohols, oxides of nitrogen and C2H2), which are too few to judge, the two are off by 12.5% and 20.6%, or 16.1% and 19.5% with a rough value for SiMe4.", "The rates, and the cross sections away from the peak, aren't checked.", "On 240 measured photoelectron bands up to 20 eV, of 50 small closed-shell molecules with no metal (matched in order), G₀W₀ is off by a mean of 0.24 eV (1.6%) and at most 1.0 eV, which passes the limit of 3% that was set beforehand. On 58 measured first bands of closed shells, many with heavy atoms, G₀W₀ is off by a mean of 0.15 eV (1.3%) and at most 0.5 eV, which passes the limit of 3% that was set beforehand. Radicals' aren't checked.", "On 16 measured polarisabilities (of hydrides, halides, three metallocenes and OsO4), ωB97M-V is off by a mean of 0.31 Å³ (3.6%), which passes the limit of 6% that was set beforehand, as do its trends. It had no case like this one, so this counts as unchecked."], "vertical_ionisation_energy_eV": {"ωB97M-V": 9.0, "PBE0-D3(BJ)": 8.79, "r²SCAN-D4": 8.67, "B2GP-PLYP-D3(BJ)": 8.96, "CCSD(T)": 9.08}, "Hartree–Fock_orbitals_[binding_eV,kinetic_eV,electrons]": [[9.8, 28.1, 2, "moved to the ionisation energy"], [11.5, 13.4, 2], [12.6, 33.9, 4], [14.0, 28.1, 2], [14.2, 12.7, 2], [14.6, 26.5, 4], [16.1, 25.5, 4], [17.1, 21.0, 2], [20.2, 33.4, 2], [25.2, 34.5, 4], [29.2, 33.9, 2], [305.2, 435.9, 8]], "BEB_cross_section_Å²": {"10 eV": 0.185, "12 eV": 0.633, "15 eV": 2.06, "20 eV": 5.57, "30 eV": 10.5, "50 eV": 14.2, "70 eV": 14.7, "100 eV": 14.1, "200 eV": 10.9, "500 eV": 6.23, "1000 eV": 3.74}, "its_peak": {"eV": 68, "Å²": 14.7}, "BEB_rate_coefficient_for_Maxwellian_electrons_m³_per_s": {"kT = 2 eV": {"value": 3.9e-16, "with_the_methods'_highest_and_lowest_ionisation_energies": [3.7e-16, 4.5e-16]}, "kT = 3 eV": {"value": 3.1e-15, "with_the_methods'_highest_and_lowest_ionisation_energies": [3e-15, 3.3e-15]}, "kT = 5 eV": {"value": 2e-14, "with_the_methods'_highest_and_lowest_ionisation_energies": [2e-14, 2.1e-14]}, "kT = 10 eV": {"value": 1e-13, "with_the_methods'_highest_and_lowest_ionisation_energies": [1e-13, 1.1e-13]}}, "on_G₀W₀'s_levels": {"G₀W₀_levels_[binding_eV,kinetic_eV,electrons,make-up]": [[9.3, 28.7, 2, "55% C 2p, 27% H 1s"], [11.1, 13.7, 2, "66% H 1s, 30% Al 3p"], [11.8, 34.6, 4, "74% C 2p, 23% H 1s"], [13.2, 28.9, 2, "56% C 2p, 42% H 1s"], [13.6, 13.4, 2, "51% H 1s, 30% Al 3s"], [13.8, 26.9, 4, "60% C 2p, 36% H 1s"], [15.1, 26.0, 4, "68% C 2p, 28% H 1s"], [15.9, 21.0, 2, "64% C 2p, 25% H 1s"], [18.1, 34.0, 2, "40% C 2p, 30% C 2s"], [22.3, 35.3, 4, "48% C 2s, 34% H 1s"], [25.1, 34.6, 2, "64% C 2s"], [279.3, 435.5, 8, "99% C 1s", "DFT's"]], "BEB_cross_section_Å²": {"10 eV": 0.116, "12 eV": 0.617, "15 eV": 2.44, "20 eV": 6.42, "30 eV": 11.7, "50 eV": 15.6, "70 eV": 16.1, "100 eV": 15.3, "200 eV": 11.7, "500 eV": 6.67, "1000 eV": 4.0}, "its_peak": {"eV": 66, "Å²": 16.1}, "BEB_rate_coefficient_for_Maxwellian_electrons_m³_per_s": {"kT = 2 eV": 4.1e-16, "kT = 3 eV": 3.4e-15, "kT = 5 eV": 2.3e-14, "kT = 10 eV": 1.2e-13}, "agreement": "Its first level, at 9.30 eV, is 3% above ωB97M-V's vertical ionisation energy. Its peak is 9% above that on Hartree–Fock's levels, and its rate at kT = 3 eV is 11% above theirs."}, "in_ωB97M-V": {"dipole_moment_D": 0.67, "mean_polarisability_Å³": 12.1}, "atoms_in_ωB97X-D3(BJ)_Å": "Al 0.000 0.000 0.000; H -0.058 -0.411 1.536; H -0.416 -1.059 -1.113; C 2.219 1.517 -0.656; C 0.701 1.756 -0.521; C 0.138 2.222 -1.871; C 0.447 2.817 0.558; H 2.739 2.450 -0.950; H 2.676 1.184 0.294; H 2.457 0.764 -1.428; H 0.622 3.162 -2.198; H 0.300 1.474 -2.665; H -0.947 2.416 -1.819; H 0.836 2.505 1.542; H -0.629 3.030 0.682; H 0.941 3.773 0.297", "run_times": ["ωB97X-D3(BJ) relaxations of a neutral species, with its vibrations, and its single points in four functionals and with spin–orbit coupling, and its ions at that structure, its Hartree–Fock orbitals and its dipole in small fields, in PySCF (16 atoms): 472 s on 4 vCPUs (AMD EPYC).", "ωB97X-D3(BJ) single points of a neutral and its cation, with the neutral's Hartree–Fock orbitals and G0W0 levels, in PySCF (16 atoms): 54 s on 4 vCPUs (AMD EPYC)."]}